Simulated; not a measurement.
{"formula": "Y2Co2Al", "space_group": "Immm", "property": "magnetic ordering temperature, exchange couplings and magnons", "method": {"name": "r²SCAN linear response, with a classical Monte Carlo", "program": "The DFT code and UppASD 6.0.2"}, "notes": ["These values belong to the calculated collinear order, which may well not be the real one, and another order would have others.", "The spins are turned slightly, with all the electrons free to relax, and the energy is mapped on E = −Σ J e·e over pairs of unit vectors, so a positive J favours parallel spins.", "The Curie–Weiss temperature is much rougher than an ordering temperature, and can have the wrong sign where couplings compete.", "A coupling's neighbours are the number of such pairs that an atom of its first site has, on average.", "The remaining notes are on the crystal's structure and ground state.", "r²SCAN puts the magnetic metals Cr, Fe and Co too low in energy beside many of their compounds, so one that has been made can seem unstable, most of all where that element is among its competing phases.", "r²SCAN can give a metal moments that are too large, or that the real one lacks, and can choose the wrong order."], "caution": "Some of these results are doubtful; see the notes after them.", "values": {"curie_temperature_K": 553, "mean_field_temperature_K": 901, "curie_weiss_temperature_K": 901, "model_keeps_the_order": true, "magnon_bandwidth_meV": 782, "spin_wave_stiffness_meV_Å2": 965, "exchange_stiffness_pJ_per_m": 9.2, "mean_spins_with_what_they_induce_μB": {"Co": 1.13}, "chief_couplings": [{"pair": "Co–Co", "distance_Å": 2.39, "neighbours": 1, "J_meV": 125.3}, {"pair": "Co–Co", "distance_Å": 2.7, "neighbours": 1, "J_meV": 35.8}, {"pair": "Co–Co", "distance_Å": 4.27, "neighbours": 2, "J_meV": -7.0}, {"pair": "Co–Co", "distance_Å": 4.89, "neighbours": 2, "J_meV": 3.7}, {"pair": "Co–Co", "distance_Å": 4.89, "neighbours": 4, "J_meV": 2.2}, {"pair": "Co–Co", "distance_Å": 5.05, "neighbours": 2, "J_meV": 12.8}, {"pair": "Co–Co", "distance_Å": 5.51, "neighbours": 8, "J_meV": 3.6}]}, "structure": {"cell": {"a": 4.267, "b": 5.098, "c": 8.788}, "sites": [["Y", "4i", 0, 0, 0.3042], ["Co", "4g", 0, 0.2652, 0], ["Al", "2b", 0, 0.5, 0.5]], "relaxed_in": "r²SCAN", "starting_structure": "a calculated one, made by putting other elements into a structure from the Materials Project or the Crystallography Open Database and relaxing it with the learned potential PET-OMat"}, "ground_state": {"method": "r²SCAN", "program": "dft", "energy_above_hull_meV_per_atom": 8, "magnetic_order": "ferromagnetic", "kind_of_order_is_decided_in_this_method": false}, "notes_on_the_results": {"notes": ["In this calculation it is a metal. The moment on Y (0.18 μB) counts as induced, and not as a spin. Induced moments are by Hirshfeld's partitioning.", "All of one atom's couplings add up to: Co +233 meV. The model fades them out between 12 and 24 Å, and each sum is of the faded ones, though the chief couplings are given whole.", "In the model this order is stable against every small turn, so no spiral, canting or other order lies lower.", "Moments this small change their size as they turn, which the model leaves out, so the temperatures may be wrong by a factor of two or more.", "The magnons are from linear spin-wave theory without anisotropy. Their stiffness is the geometric mean of three principal values that run from 810 to 1300 meV Å². The higher magnons would be broadened by the electrons' spin flips. The model holds these small moments at a fixed size, so its magnons may be far off.", "The response is on a k-mesh of 1,024 points, with a smearing of 0.1 eV.", "A metal's distant couplings converge slowly. In our test on 142 metals of up to 16 atoms, by the force theorem, a k-mesh 1.5 times as fine, with the couplings faded out by 36 Å, changed the mean-field temperature by a median 1%. It changed those stiffnesses and magnon speeds that we would give as values by a median 3%, and one in ten by over 14%, and it reversed the order's stability against small turns in 9 of the metals.", "The remaining notes are on the crystal's structure and ground state.", "The magnetic order is undecided, since the lowest states are too close to rank with confidence."]}, "run_times": {"this_property": ["r²SCAN single point (5 atoms, 147 k-points, spin-polarised, light settings): 8 s on 4 vCPUs (AMD EPYC).", "r²SCAN single point with exchange couplings (5 atoms, 1,024 k-points, spin-polarised): 7.4 min on 8 vCPUs (Intel Xeon).", "UppASD, classical Heisenberg Monte Carlo temperature scan with the model's ground state and spin waves (2 spins and 1,212 couplings per cell, supercells of some thousands of spins): 6.5 min on 4 vCPUs (AMD EPYC).", "Together these used 86 vCPU-minutes."]}}